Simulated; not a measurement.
{"formula": "BaSrIn6", "space_group": "P-6m2", "property": "Bader charges", "method": {"name": "r²SCAN, with Bader's analysis of the density", "program": "our DFT code", "known_error": "In our tests on over 100 crystals, our DFT code's and VASP's mean charges of an element differed by 0.01 e in the median, and by about 0.3 e at most, in perchlorates, where our DFT code's match a calculation with all the electrons."}, "notes": ["A Bader charge is not an oxidation state: in a salt it's usually smaller, and in an alloy it also counts how the atoms share the space.", "Our own script averages the atoms' charges, and gives any maximum of the density on a bond between two like atoms of a non-metal or metalloid to those atoms.", "Electrons between the atoms, as in an electride, count as an atom's unless the density has a maximum there."], "structure": {"cell": {"a": 7.543, "c": 4.99}, "sites": [["Ba", "1a", 0, 0, 0], ["Sr", "1d", "1/3", "2/3", 0.5], ["In", "3j", 0.5209, 0.4791, 0], ["In", "3k", 0.808, 0.192, 0.5]], "relaxed_in": "r²SCAN", "starting_structure": "a calculated one from the Alexandria database"}, "values": {"mean_charges_e": {"Ba": 1.17, "Sr": 1.36, "In": -0.42}, "mean_basin_volumes_Å3": {"Ba": 28.9, "Sr": 22.1, "In": 32.5}}, "ground_state": {"method": "r²SCAN", "program": "our DFT code", "energy_above_hull_meV_per_atom": 101, "magnetic_order": "none"}, "run_times": {"this_property": ["Our DFT code, r²SCAN single point with Bader charges (8 atoms, 490 k-points): 29 s on 4 vCPUs (AMD EPYC)."]}}